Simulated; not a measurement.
{"formula": "Sc5TaCo6", "space_group": "Immm", "property": "relaxed structure and formation energy", "method": {"name": "r²SCAN", "program": "dft", "known_error": "On magnetic metals in our tests, it missed measured formation enthalpies by 0.08 eV per atom and volumes by 2% on average. Its competing phases and elements may have used any of our builds. Put on one zero, their energies agreed within 0.13 meV per atom in nine of ten, but about one magnetic run in fifty ended in another state."}, "notes": ["A learned potential took the relaxation's first steps, and DFT finished it. No distortion of lower symmetry was looked for, except any that an order of spins or orbitals brings, so the crystal may be unstable against one.", "The values with spin–orbit coupling rest on a further run, with no atom moved and the spins started along c. All the others leave it out.", "The hull is built from a list of measured and predicted phases of these elements, in the same method. Most of those were relaxed by a learned potential and then loosely by DFT, which in a few left the potential's cell as it was.", "In our tests the cohesive energies of 22 transition metals missed by 0.4 eV per atom on average, and a compound carries its elements' errors in proportion.", "The states at the Fermi level are averaged over about 0.1 eV.", "A label such as Sc1 counts that element's sites, in the structure's order.", "The formation energy is relative to hcp Sc (ferromagnetic in r²SCAN, unlike the real metal; the moments lower that metal by about 40 meV per Sc atom), bcc Ta and ferromagnetic fcc Co (lower in r²SCAN than its usual form).", "Our list of phases has no other structure of this formula, so none was compared.", "r²SCAN puts the magnetic metals Cr, Fe and Co too low in energy beside many of their compounds, so one that has been made can seem unstable, most of all where that element is among its competing phases. In our tests, the formation energies of CoSb, Co₂P, Zr₂Co, HfCo₂, FeGe, FeSi and Cr₃Si lay about 0.1 to 0.2 eV per atom above measured ones, but those of Pt's alloys with Cr or Fe (CrPt₃, FePt, FePt₃ and Fe₃Pt) lay about as far below.", "r²SCAN can give a metal moments that are too large, or that the real one lacks, and can choose the wrong order."], "structure": {"cell": {"a": 4.412, "b": 6.252, "c": 13.26}, "sites": [["Sc", "2a", 0, 0, 0], ["Sc", "4i", 0, 0, 0.3312], ["Sc", "4j", 0.5, 0, 0.166], ["Ta", "2d", 0.5, 0, 0.5], ["Co", "4h", 0, 0.2322, 0.5], ["Co", "8l", 0, 0.2587, 0.1604]], "relaxed_in": "r²SCAN", "before_relaxation": {"source": "a calculated one from the Alexandria database", "space_group": "Immm", "cell": {"a": 4.409, "b": 6.225, "c": 13.243}, "sites": [["Sc", "2a", 0, 0, 0], ["Sc", "4i", 0, 0, 0.331], ["Sc", "4j", 0.5, 0, 0.166], ["Ta", "2d", 0.5, 0, 0.5], ["Co", "4h", 0, 0.2319, 0.5], ["Co", "8l", 0, 0.2589, 0.1597]]}}, "values": {"formation_energy_eV_per_atom": -0.309, "energy_above_hull_meV_per_atom": 0, "cohesive_energy_eV_per_atom": 5.01, "band_gap_eV": 0.0, "states_at_fermi_level_per_eV_per_atom": 0.32, "unenhanced_sommerfeld_coefficient_mJ_per_K2_per_mol_of_atoms": 0.76, "density_g_per_cm3": 6.89, "volume_Å3_per_atom": 15.24, "magnetic_order": "ferromagnetic", "kind_of_order_is_decided_in_this_method": true, "net_moment_μB_per_formula_unit": 2.66, "formation_energy_with_spin_orbit_eV_per_atom": -0.311, "band_gap_with_spin_orbit_eV": 0.0, "states_at_fermi_level_with_spin_orbit_per_eV_per_atom": 0.31, "dimensions_of_bonding": 3, "is_polar": false, "nearest_neighbours_Å": {"Ta–Co": 2.61, "Sc–Co": 2.67}, "neighbours": {"Sc1": "8 Co (4 at 2.67 and 4 at 2.77 Å), 4 Sc at 3.12 Å and 2 Ta at 3.13 Å", "Sc2": "8 Co (6 at 2.67 and 2 at 2.78 Å), 4 Sc (2 at 3.11 and 2 at 3.13 Å) and 2 Ta at 3.14 Å", "Sc3": "8 Co (4 at 2.74, 2 at 2.75 and 2 at 2.77 Å) and 6 Sc (2 at 3.11, 2 at 3.12 and 2 at 3.13 Å)", "Ta": "8 Co (4 at 2.61 and 4 at 2.64 Å) and 6 Sc (2 at 3.13 and 4 at 3.14 Å)", "Co1": "2 Ta at 2.64 Å, 6 Sc (2 at 2.67 and 4 at 2.77 Å) and 5 Co (1 at 2.90 and 4 at 3.06 Å)", "Co2": "1 Ta at 2.61 Å, 7 Sc at 2.67 to 2.78 Å and 3 Co (1 at 3.02 and 2 at 3.06 Å)"}, "lowest_mixture_of_other_formulas": [{"formula": "ScCo", "space_group": "Pm-3m", "share_of_atoms": 0.5, "formation_energy_eV_per_atom": -0.295, "structure_is_from": "the Materials Project"}, {"formula": "Sc2TaCo3", "space_group": "Cmmm", "share_of_atoms": 0.5, "formation_energy_eV_per_atom": -0.3, "structure_is_from": "Alexandria"}], "energy_above_that_mixture_meV_per_atom": -12}, "notes_on_the_results": {"notes": ["The relaxed crystal is itself among the listed phases, one from Alexandria."]}, "run_times": {"relaxation_and_ground_state": ["The learned potential PET-OMat, first guess at the structure, which DFT may not use (12 atoms): 13 s on 4 vCPUs (AMD EPYC).", "r²SCAN single point (12 atoms, 48 k-points, spin-polarised): 46 s on 4 vCPUs (AMD EPYC).", "r²SCAN single point, 2 runs (12 atoms, 243 k-points, spin-polarised, light settings): 25 s to 2.9 min each on 16 vCPUs (AMD EPYC).", "r²SCAN relaxation, 5 runs (spin-polarised): from 21 s (12 atoms, 192 k-points, 6 steps) to 87 s (24 atoms, 240 k-points, 4 steps) on 16 vCPUs (AMD EPYC), summing to 4.4 min.", "r²SCAN single point (12 atoms, 243 k-points, light settings): 14 s on 4 vCPUs (AMD EPYC).", "r²SCAN single point, 24 runs (spin-polarised): from 10 s (12 atoms, 243 k-points, light settings) to 94 s (48 atoms, 80 k-points, light settings) on 16 vCPUs (AMD EPYC), summing to 13 min.", "r²SCAN single point with band energies (12 atoms, 480 k-points, bands at 220 k-points, spin-polarised): 31 s on 16 vCPUs (AMD EPYC).", "r²SCAN single point with density of states (12 atoms, 135 k-points, 1,080-point k-mesh for the density of states, spin-polarised): 21 s on 16 vCPUs (AMD EPYC).", "r²SCAN+SOC single point with density of states (12 atoms, 135 k-points, 1,080-point k-mesh for the density of states): 70 s on 16 vCPUs (AMD EPYC).", "Together these used 6.2 vCPU-hours."]}}